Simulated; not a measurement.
{"formula": "RhGe", "space_group": "Pnma", "property": "relaxed structure and ground state", "method": {"name": "rVV10", "program": "VASP 6.6.1", "in_general": "The crystal is relaxed with density functional theory in VASP, a plane-wave PAW code, using rVV10, a nonlocal van der Waals functional, with spin. DFT starts from a learned potential's guess (PET-MAD or PET-OMat) where that lies near the starting structure, and from the starting structure too where the guess goes far. A few collinear magnetic orders are tried wherever a moment survives, and the relaxation keeps the starting symmetry unless such an order lowers it. All this is at 0 K, for perfectly ordered crystals, without zero-point energy, spin–orbit coupling or a Hubbard U. VASP gives the energies, forces and stresses, and our own optimiser moves the atoms and the cell, with the stress corrected for the finite cutoff."}, "values": {"volume_Å3_per_atom": 16.02, "density_g_per_cm3": 9.1, "formation_energy_eV_per_atom": -0.465, "band_gap_eV": 0.0, "magnetic_order": "none"}, "structure": {"cell": {"a": 5.743, "b": 3.432, "c": 6.5}, "sites": [["Rh", "4c", 0.0053, 0.25, 0.2043], ["Ge", "4c", 0.1947, 0.25, 0.5688]], "relaxed_in": "rVV10", "starting_structure": "a measured one from the Crystallography Open Database", "before_relaxation": {"space_group": "Pnma", "cell": {"a": 5.7, "b": 3.25, "c": 6.48}, "sites": [["Rh", "4c", 0.007, 0.25, 0.202], ["Ge", "4c", 0.191, 0.25, 0.564]]}}, "measured": ["Measured at an unlisted temperature: a = 5.700 Å, b = 3.250 Å and c = 6.480 Å (Wyckoff, Crystal Structures, volume 1, 1963; COD 9008941). The relaxed volume is 6.7% larger. In the measured cell, the relaxed fractional coordinates put every atom within 0.04 Å of its measured place."], "notes_on_the_results": {"notes": ["Relaxed RhGe: space group Pnma, 8 atoms in the primitive cell, 16.02 Å³ per atom, 9.10 g/cm³", "Neighbours: Rh has 6 Ge at 2.52 to 2.61 Å and 4 Rh (2 at 2.93 and 2 at 3.16 Å). Ge has 6 Rh at 2.52 to 2.61 Å and 2 Ge at 2.96 Å.", "Formation energy: −0.465 eV per atom, from fcc Rh (space group Fm-3m) and Ge (space group Fd-3m).", "Magnetism: no moments. No lower state came from starting with parallel spins.", "Band gap (rVV10): none, so it is a metal. The density of states at the Fermi level, averaged over about 0.1 eV, is 0.51 per eV per atom."]}, "run_times": {"this_calculation": ["VASP, rVV10 single point, 4 runs (8 atoms): from 45 s (54 k-points, spin-polarised, light settings) to 3.4 min (360 k-points) on 16 vCPUs, summing to 6.6 min.", "The learned potential PET-OMat, finite-difference Hessian to precondition DFT's relaxation, 2 runs (8 atoms): 11 to 12 s each on 4 vCPUs (AMD EPYC).", "VASP, rVV10 relaxation, 2 runs (8 atoms): 4.7 min (168 k-points, 5 steps) and 4.8 min (360 k-points, 3 steps) on 16 vCPUs (AMD EPYC).", "VASP, rVV10 single point with band energies (8 atoms, 360 k-points, bands at 186 k-points): 2.8 min on 16 vCPUs (AMD EPYC).", "Together these used 5.0 vCPU-hours."]}}